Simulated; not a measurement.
{"formula": "LaNi3ZnAl", "space_group": "P2/m", "property": "electric field gradients and quadrupole couplings", "method": {"name": "r²SCAN", "program": "our DFT code", "known_error": "In our tests on 74 crystals, 83 quadrupole couplings of various elements lay typically 10% from the measured ones, and within 25% four times in five, though small ones can be far off."}, "notes": ["The gradients are for atoms at rest. Vzz is the tensor's principal value of largest size. A coupling is the size of eQVzz/h, for the isotope's tabulated quadrupole moment Q (Stone, IAEA, INDC(NDS)-0833, 2021). A site's number counts its element's sites in the structure's order."], "caution": "Some of these results are doubtful; see the notes after them.", "values": {"sites": {"La": {"Vzz_1e21_V_per_m2": 13.8, "asymmetry": 0.46, "isotope": "139La", "quadrupole_coupling_size_MHz": 68.8, "highest_NQR_line_MHz": 14.4}, "Ni1": {"Vzz_1e21_V_per_m2": 2.15, "asymmetry": 0.12, "isotope": "61Ni", "quadrupole_coupling_size_MHz": 8.44, "highest_NQR_line_MHz": 4.23}, "Ni2": {"Vzz_1e21_V_per_m2": -1.3, "asymmetry": 0.38, "isotope": "61Ni", "quadrupole_coupling_size_MHz": 5.11, "highest_NQR_line_MHz": 2.61}, "Zn": {"Vzz_1e21_V_per_m2": 5.96, "asymmetry": 0.08, "isotope": "67Zn", "quadrupole_coupling_size_MHz": 17.6, "highest_NQR_line_MHz": 5.26}, "Al": {"Vzz_1e21_V_per_m2": 2.33, "asymmetry": 0.3, "Vzz_axis": "at 84° to its shortest bond (to Ni)", "isotope": "27Al", "quadrupole_coupling_size_MHz": 8.27, "highest_NQR_line_MHz": 2.44}}}, "structure": {"cell": {"a": 5.046, "b": 4.048, "c": 5.209, "beta": 118.93}, "sites": [["La", "1a", 0, 0, 0], ["Ni", "1h", 0.5, 0.5, 0.5], ["Ni", "2m", 0.3271, 0, 0.6555], ["Zn", "1e", 0.5, 0.5, 0], ["Al", "1f", 0, 0.5, 0.5]], "relaxed_in": "r²SCAN", "starting_structure": "a calculated one, made by putting other elements into a structure from the Materials Project or the Crystallography Open Database and relaxing it with the learned potential PET-OMat"}, "ground_state": {"method": "r²SCAN", "program": "our DFT code", "energy_above_hull_meV_per_atom": 56, "magnetic_order": "none"}, "notes_on_the_results": {"notes": ["By Löwdin's projections, Al's p orbital along the axis of Vzz holds 0.85 electrons, and the two across it 0.93 each on average. These counts move charge from anions to cations, so they compare only between sites with like neighbours, and to about 0.03 electron. In our tests an imbalance of under 0.2 electron followed the gradient poorly.", "The gradient at Ni1 and Ni2 is less sure than the known error says. In our repeats of gradients over 0.3 × 10²¹ V/m² that passed our other checks, our DFT code's and VASP's sizes differed by over a quarter at 17 of 48 sites of Ni and 12 of 44 of Ir, against 4% of all others.", "At La, Ni1, Ni2 and Zn, a coarser mesh of k-points may change the gradient by up to a quarter, or by 0.04 × 10²¹ V/m² where it is small."]}, "run_times": {"this_property": ["Our DFT code, r²SCAN single point with electric field gradients, 2 runs (6 atoms): 23 s (2,048 k-points) and 44 s (4,352 k-points) on 16 vCPUs (AMD EPYC).", "Our DFT code, r²SCAN single point (6 atoms, 960 k-points): 45 s on 4 vCPUs (AMD EPYC).", "Together these used 21 vCPU-minutes."]}}